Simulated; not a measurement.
{"formula": "Bi8Ti4O21", "space_group": "C2", "property": "spontaneous polarisation and its reversal", "method": {"name": "r²SCAN, by the Berry phase along a path from a relaxed non-polar structure, at 0 K", "program": "The DFT code, with our own scripts for that structure, the path, the branch and the barrier", "known_error": "In our tests on 22 ferroelectric phases, the polarisation at 0 K was typically 28% from the one measured at finite temperature and usually too high, by half or more in all five with barriers under 5 meV per atom. At worst it was 6.6 times the measured one in SrBi₂Ta₂O₉ and 3.5 times in Sn₂P₂S₆, or 1.9 and 2.3 times other published values, which we took up only after seeing those misses. No measurement tests the barrier or the field."}, "notes": ["The polarisation is the change from the reference, a non-polar structure halfway to the reversed crystal, on the one branch that the Berry phase follows over 8 points of a path from there to the crystal, which are interpolated and not relaxed. It is the charge that this route carries, and one that moves other atoms, or turns whole molecules, can give another size or the opposite sign.", "The reference was relaxed with its symmetry held, and is given with its own axes, origin and order of sites.", "The reference is the top of the path. Another route could be easier.", "The ideal field comes from the path's steepest slope of the energy against the polarisation, with the whole crystal turning over at once. Real crystals switch at far lower fields, by moving the walls between domains, if they don't break down first.", "Of five far references that were found, DFT was given only the two that a learned potential, PET-OMat, chose after relaxing each itself. No value here is the potential's.", "References were sought only in the crystal's primitive cell. An antipolar order that needs a larger cell wasn't tried, and could lie far lower, even below the crystal.", "Where a cation has a lone pair, as Pb, Bi and Sn can, r²SCAN can greatly overstate the polar distortion, as it did in PbTiO₃ and Sn₂P₂S₆.", "The values leave out spin–orbit coupling.", "The remaining notes are on the crystal's structure and ground state.", "The gap in r²SCAN is typically 20 to 30% too narrow, by our tests."], "caution": "Some of these results are doubtful; see the notes after them.", "structure": {"cell": {"a": 59.196, "b": 5.489, "c": 5.446, "beta": 95.14}, "sites": [["Bi", "4c", 0.0369, 0, 0.0368], ["Bi", "4c", 0.0369, 0.5001, 0.535], ["Bi", "4c", 0.118, 0.4759, 0.5875], ["Bi", "4c", 0.1181, 0.9787, 0.1379], ["Bi", "4c", 0.1612, 0.4806, 0.13], ["Bi", "4c", 0.1613, 0.9791, 0.6786], ["Bi", "4c", 0.2117, 0.5643, 0.7088], ["Bi", "4c", 0.2481, 0.5048, 0.2457], ["Ti", "2a", 0, 0.545, 0], ["Ti", "2b", 0, 0.045, 0.5], ["Ti", "4c", 0.0711, 0.0503, 0.5717], ["Ti", "4c", 0.0711, 0.5501, 0.0669], ["Ti", "4c", 0.2095, 0.0574, 0.2053], ["O", "4c", 0.0051, 0.3325, 0.2596], ["O", "4c", 0.0051, 0.8326, 0.2504], ["O", "4c", 0.0326, 0.097, 0.6012], ["O", "4c", 0.0326, 0.5971, 0.9623], ["O", "4c", 0.0612, 0.3011, 0.2877], ["O", "4c", 0.0613, 0.8011, 0.3315], ["O", "4c", 0.0688, 0.3609, 0.7741], ["O", "4c", 0.0689, 0.8607, 0.8599], ["O", "4c", 0.1004, 0.0623, 0.5383], ["O", "4c", 0.1004, 0.558, 0.1579], ["O", "4c", 0.1395, 0.2545, 0.372], ["O", "4c", 0.1397, 0.2564, 0.8747], ["O", "4c", 0.1396, 0.7561, 0.3965], ["O", "4c", 0.1399, 0.7578, 0.8989], ["O", "4c", 0.1778, 0.5605, 0.7375], ["O", "4c", 0.1805, 0.0643, 0.1012], ["O", "4c", 0.2105, 0.8982, 0.5121], ["O", "4c", 0.2126, 0.3785, 0.3767], ["O", "4c", 0.2216, 0.7943, 0.0211], ["O", "4c", 0.223, 0.28, 0.9474], ["O", "4c", 0.2477, 0.599, 0.662]], "relaxed_in": "r²SCAN", "starting_structure": "a guess, made by putting other elements into another crystal's structure, and relaxing or resizing it with learned potentials"}, "values": {"spontaneous_polarisation_μC_per_cm2": 56.7, "switching_barrier_upper_bound_meV_per_atom": 30.4, "polar_well_depth_upper_bound_meV_per_atom": 30.4, "ideal_switching_field_upper_bound_MV_per_cm": 9.9, "its_components_along_the_axes_μC_per_cm2": {"b": -56.7}, "quanta_between_branches_μC_per_cm2": {"b": 10.0}, "shifts_along_the_polarisation_Å": {"Bi1": 0.37, "Bi2": 0.37, "Bi3": 0.5, "Bi4": 0.48, "Bi5": 0.47, "Bi6": 0.48, "Bi7": 0.01, "Bi8": 0.34, "Ti1": 0.12, "Ti2": 0.12, "Ti3": 0.09, "Ti4": 0.09, "Ti5": 0.05, "O1": -0.09, "O2": -0.09, "O3": -0.17, "O4": -0.17, "O5": 0.09, "O6": 0.09, "O7": -0.24, "O8": -0.24, "O9": 0.02, "O10": 0.05, "O11": 0.34, "O12": 0.33, "O13": 0.33, "O14": 0.32, "O15": 0.03, "O16": 0.01, "O17": -0.43, "O18": -0.35, "O19": 0.19, "O20": 0.14, "O21": -0.18}, "reference_band_gap_eV": 2.12, "reference_energy_above_the_crystal_meV_per_atom": 30.4, "reference_structure": {"space_group": "C2/m", "cell": {"a": 58.521, "b": 5.451, "c": 5.5, "beta": 95.09}, "sites": [["Bi", "4i", 0.0364, 0, 0.5228], ["Bi", "4i", 0.1177, 0, 0.5771], ["Bi", "4i", 0.1612, 0, 0.1223], ["Bi", "4i", 0.2121, 0, 0.7055], ["Bi", "4i", 0.248, 0, 0.2393], ["Bi", "4i", 0.3389, 0, 0.3168], ["Bi", "4i", 0.3823, 0, 0.8582], ["Bi", "4i", 0.4635, 0, 0.9548], ["Ti", "2a", 0, 0, 0], ["Ti", "2d", 0, 0.5, 0.5], ["Ti", "4i", 0.0706, 0, 0.0585], ["Ti", "4i", 0.2907, 0, 0.8017], ["Ti", "4i", 0.4293, 0, 0.4256], ["O", "4i", 0.0322, 0, 0.9501], ["O", "4i", 0.0999, 0, 0.169], ["O", "4i", 0.1782, 0, 0.7456], ["O", "4i", 0.2479, 0, 0.6624], ["O", "4i", 0.3197, 0, 0.9232], ["O", "4i", 0.4, 0, 0.4802], ["O", "4i", 0.4679, 0, 0.3893], ["O", "8j", 0.0069, 0.2499, 0.2566], ["O", "8j", 0.0599, 0.25, 0.3066], ["O", "8j", 0.0692, 0.2501, 0.8154], ["O", "8j", 0.1394, 0.2501, 0.38], ["O", "8j", 0.1395, 0.2502, 0.8822], ["O", "8j", 0.2104, 0.2525, 0.4279], ["O", "8j", 0.2238, 0.2615, 0.9735]]}}, "ground_state": {"method": "r²SCAN", "program": "dft", "energy_above_hull_meV_per_atom": 5, "magnetic_order": "none"}, "notes_on_the_results": {"notes": ["The shifts of the crystal's sites run from the reference to the crystal, and are measured from the mean of the O atoms. The largest shift in any direction is 0.63 Å, of O.", "The path has a gap at every point that was calculated.", "Another reference, in space group I222, lies 45.4 meV per atom above the crystal. Its unrelaxed path's barrier is 45.4 meV per atom. It gives the same polarisation.", "The search went on to far references, which take a large shear, or a shift of over 1.2 Å for some atom or 0.56 Å as a root mean square. Their paths' values are printed only for comparison, since a real crystal may well not switch by so long a route.", "A far one, in space group C222_1, lies 170 meV per atom above the crystal. Its unrelaxed path's barrier is 318 meV per atom, and it carries 6.8 μC/cm².", "A far one, in space group I222, lies 222 meV per atom above the crystal. It gives no polarisation, since it has no gap, or one under 0.15 eV, in r²SCAN (whose gaps are usually too narrow)."]}, "run_times": {"this_property": ["r²SCAN relaxation, 8 runs (66 atoms): from 57 s (49 k-points, 2 steps) to 3.0 min (25 k-points, 17 steps) on 16 vCPUs (AMD EPYC), summing to 14 min.", "r²SCAN single point, 2 runs (66 atoms): 27 s (49 k-points) and 2.2 min (121 k-points) on 16 vCPUs (AMD EPYC).", "r²SCAN single point with band energies, 12 runs (66 atoms): from 24 s (25 k-points, bands at 10 k-points) to 2.3 min (42 k-points, bands at 63 k-points) on 16 vCPUs (AMD EPYC), summing to 15 min.", "r²SCAN single point with Berry-phase polarisation, 26 runs (66 atoms, 5×5×5 k-mesh): 80 s to 3.0 min each on 16 vCPUs (AMD EPYC), summing to 58 min.", "The learned potential PET-OMat, screening of polarisation-switching paths (66 atoms, 5 paths): 53 s on 4 vCPUs (Intel Xeon).", "Together these used 24 vCPU-hours."]}}